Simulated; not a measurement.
{"formula": "La2Ni3PdSi4", "space_group": "P-4m2", "property": "orbital make-up of the electronic states", "method": {"name": "r²SCAN, with Löwdin's projections of the states", "program": "our DFT code", "known_error": "In our tests on 61 crystals, our DFT code and VASP agreed within 0.05 eV on a centre and 1 point on a share nine times in ten, but another choice of orbitals often changes a share by 10 to 60% of itself, and typically moves a centre by 0.1 eV, or by 0.3 for an early metal's d and 0.7 for a metal's p."}, "notes": ["Our DFT code projects the states on free atoms' orbitals, made orthogonal by Löwdin's method, and our own script averages over energy, so counts and shares are approximate.", "A shell's centre is the mean energy of the middle 80% of its filled states, over all its element's atoms, and its marks are the means around their 10% and 90% points. Its count includes its share of the bonds, so a formally empty shell has one too.", "Energies are from the Fermi level, and states are counted down to −12 eV, or −17 for La 5d and Si 3p. A shell may have gaps between its marks, so its centre is a mean and needn't be a level. Weight in a distant band can pull a mark far out, and the centre too.", "Densities of states are of both spins, and are converged to about 5%, except beside narrow peaks and in dips. Those at the Fermi level are averaged over about 0.1 eV, so beside a steep edge they take in its tail.", "The rest of the states lies in shells that aren't named, such as most elements' outer s, or in no orbital, as between the atoms. Most metals' empty p shells aren't projected on, so their neighbours' counts and shares take in part of that weight.", "The d shell of La is wide enough to take in part of the neighbours' states, so its weight in the filled states and at the Fermi level can be too high.", "The f shell of La is empty in the free atom, so its count is mixed in from other states, and its weight in the filled states and at the Fermi level depends much on the projection."], "values": {"filled_shells": {"La 5d": {"electrons_per_atom": 2.4, "centre_eV": -2.84, "lower_mark_eV": -8.0, "upper_mark_eV": -0.4}, "La 4f": {"electrons_per_atom": 0.2, "centre_eV": -2.05, "lower_mark_eV": -5.5, "upper_mark_eV": -0.3}, "Ni 3d": {"electrons_per_atom": 8.8, "centre_eV": -2.15, "lower_mark_eV": -3.5, "upper_mark_eV": -1.0}, "Pd 4d": {"electrons_per_atom": 9.2, "centre_eV": -4.03, "lower_mark_eV": -5.5, "upper_mark_eV": -2.0}, "Si 3p": {"electrons_per_atom": 2.9, "centre_eV": -3.23, "lower_mark_eV": -7.2, "upper_mark_eV": -0.6}}, "states_at_the_fermi_level_per_eV_per_atom": 0.59, "mean_states_per_eV_per_atom_in_ranges_from_the_fermi_level": {"−1.5 to 0 eV": 0.73, "−0.3 to 0 eV": 0.6, "0 to 0.3 eV": 0.51, "0 to 1.5 eV": 0.37}, "shares_at_the_fermi_level_percent": {"Si 3p": 29, "Ni 3d": 28, "La 5d": 25, "Pd 4d": 7, "La 4f": 3, "the rest": 8}, "states_at_the_fermi_level_per_eV_per_atom_of_its_element": {"La 5d": 0.73, "La 4f": 0.08, "Ni 3d": 0.56, "Pd 4d": 0.39, "Si 3p": 0.43}}, "structure": {"cell": {"a": 4.117, "c": 9.793}, "sites": [["La", "2g", 0, 0.5, 0.2576], ["Ni", "1a", 0, 0, 0], ["Ni", "2g", 0, 0.5, 0.6182], ["Pd", "1b", 0.5, 0.5, 0], ["Si", "1c", 0.5, 0.5, 0.5], ["Si", "1d", 0, 0, 0.5], ["Si", "2g", 0, 0.5, 0.8678]], "relaxed_in": "r²SCAN", "starting_structure": "a calculated one from the Alexandria database"}, "ground_state": {"method": "r²SCAN", "program": "our DFT code", "energy_above_hull_meV_per_atom": 12, "magnetic_order": "none"}, "notes_on_the_results": {"notes": ["Within 1.5 eV of the Fermi level the density of states, per eV and atom and averaged over about 0.1 eV, is highest (0.92) at −1.45 eV. Within 1.5 eV of the Fermi level it is lowest (0.22) at the upper end of that range."]}, "run_times": {"this_property": ["Our DFT code, r²SCAN single point with density of states (10 atoms, 324 k-points, 1,792-point k-mesh for the density of states): 31 s on 16 vCPUs (AMD EPYC)."]}}